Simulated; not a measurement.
{"formula": "V3Ni5Sb5", "space_group": "C2", "property": "Mössbauer parameters", "of": {"nucleus": "121Sb"}, "method": {"name": "r²SCAN", "program": "dft", "known_error": "In our tests its isomer shifts missed 16 measured ones by 0.5 mm/s on average, and its quadrupole couplings missed 83 measured ones of various elements, three of them Sb's, by 10% in the median."}, "notes": ["The parameters are for atoms at rest. Velocities are for the γ ray of 37.13 keV. The coupling is eQVzz, for the ground level's tabulated quadrupole moment Q of −543 mb (Stone, IAEA, INDC(NDS)-0833, 2021). A site's number counts its element's sites in the structure's order.", "The isomer shift is against InSb, from the density at the nucleus by a straight line that is fitted to the measured shifts of 16 sites. In our tests that line put InSb itself at +0.47 mm/s, and not at zero. How well it ranks similar crystals hasn't been tested.", "Spin–orbit coupling is left out, which can move the gradients at and beside Sb. In our tests it moved some heavy elements' by next to nothing, and Bi's in Bi₂Se₃ by over half."], "caution": "The crystal's structure or ground state is in some doubt; see the notes after the results.", "structure": {"cell": {"a": 12.741, "b": 5.799, "c": 9.057, "beta": 134.96}, "sites": [["V", "2a", 0, 0, 0], ["V", "4c", 0.1971, 0.9885, 0.7966], ["Ni", "2b", 0, 0.1976, 0.5], ["Ni", "4c", 0.1099, 0.7602, 0.9169], ["Ni", "4c", 0.196, 0.238, 0.2751], ["Sb", "2a", 0, 0.5033, 0], ["Sb", "4c", 0.1146, 0.9821, 0.405], ["Sb", "4c", 0.1763, 0.4878, 0.7775]], "relaxed_in": "r²SCAN", "starting_structure": "a calculated one from the Open Quantum Materials Database"}, "values": {"sites": {"Sb1": {"isomer_shift_mm_per_s": 2.22, "quadrupole_coupling_mm_per_s": -2.95, "Vzz_1e21_V_per_m2": 6.74, "asymmetry": 0.04, "Vzz_axis": "at 59° to its shortest bond (to Ni)"}, "Sb2": {"isomer_shift_mm_per_s": 1.59, "quadrupole_coupling_mm_per_s": 4.31, "Vzz_1e21_V_per_m2": -9.82, "asymmetry": 0.78, "Vzz_axis": "at 71° to its shortest bond (to Ni)"}, "Sb3": {"isomer_shift_mm_per_s": 1.79, "quadrupole_coupling_mm_per_s": 3.51, "Vzz_1e21_V_per_m2": -8.01, "asymmetry": 0.67, "Vzz_axis": "at 55° to its shortest bond (to Ni)"}}, "mean_isomer_shift_mm_per_s": 1.79}, "ground_state": {"method": "r²SCAN", "program": "dft", "energy_above_hull_meV_per_atom": 0, "magnetic_order": "none"}, "notes_on_the_results": {"notes": ["By Löwdin's projections, Sb1's valence shell holds 1.61 s and 3.77 p electrons, of which the p orbital along the axis of Vzz holds 1.22 electrons, and the two across it 1.27 each on average; Sb2's valence shell holds 1.65 s and 3.73 p electrons, of which the p orbital along the axis of Vzz holds 1.30 electrons, and the two across it 1.22 each on average; Sb3's valence shell holds 1.63 s and 3.73 p electrons, of which the p orbital along the axis of Vzz holds 1.29 electrons, and the two across it 1.22 each on average. These counts move charge from anions to cations, so they compare only between sites with like neighbours, and to about 0.03 electron. In our tests an imbalance of under 0.2 electron followed the gradient poorly. In a few test crystals an s electron was worth about −19 mm/s of shift, and a p electron +1.", "The remaining notes are on the crystal's structure and ground state.", "Without spin–orbit coupling, a narrow gap in r²SCAN of a compound of Sb, Te, Hg or Tl can be too wide as well as too narrow."]}, "run_times": {"this_property": ["r²SCAN single point with electric field gradients (13 atoms, 160 k-points): 89 s on 4 vCPUs (Intel Xeon).", "r²SCAN single point (13 atoms, 160 k-points): 63 s on 4 vCPUs (AMD EPYC).", "Together these used 10 vCPU-minutes."]}}